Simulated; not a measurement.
{"step": "H in the O vacancy → the vacancy + H on a nearby anion, in a cell of charge +1", "site": "a vacancy of O", "place": "1.9 Å into the amorphous HfO₂ from interface 1, amorphous HfO₂ under amorphous Al₂O₃", "stack": "amorphous HfO₂ on amorphous Al₂O₃", "series": ["the reactions of one O vacancy (at O48, a vacancy of O) in a stack of amorphous HfO₂ on amorphous Al₂O₃, by the reagent", "the step H in the O vacancy → the vacancy + H on a nearby anion, in a cell of charge +1, at the O vacancy of amorphous HfO₂ in a stack of amorphous HfO₂ on amorphous Al₂O₃, by its depth at interface 1, amorphous HfO₂ under amorphous Al₂O₃"], "model": "The clean cell has 250 atoms and is 11.0 × 11.0 Å in the plane. It repeats 12 Å of amorphous HfO₂ and 11 Å of amorphous Al₂O₃, with no vacuum. The periodic stack has 12 Å of amorphous HfO₂ and 11 Å of amorphous Al₂O₃, with two abrupt interfaces and no hydrogen. Both glasses were melted and quenched together, with walls to keep their cations from mixing, on the learned potential NEP89, and then annealed on the learned potential PET-MAD, while a restraint kept the layers from polarising along the normal. This one was chosen from 8 that r²SCAN relaxed, by their energies, gaps, built-in fields and odd coordinations. r²SCAN aged it by keeping whichever of 210 local disturbances lowered it, and relaxed its atoms and its period at a fixed area. It is one model of many possible local structures.", "method": "Plane-wave PAW DFT in our DFT code, with waves that fade out about a cutoff of 510 eV and end at 561, the one k-point (¼, ¼, ¼) and 0.01 eV of Gaussian smearing. A model of springs sketched routes for this step, with its possible partners and the sides from which they meet. A learned potential followed those, and proposed 4 routes. The meta-GGA r²SCAN took a single point at each one's top, and relaxed the ends of the lowest 3, with all atoms free in a fixed lattice. It ran a climbing-image nudged elastic band of five inner images on 2 of them, and the one with about the lowest top is given, with a preference for the named bonds and for low ends. The screened hybrid HSE06 then relaxed that route's ends and band again. The values in the double range-separated hybrid HISS are single points on HSE06's structures. A charge's periodic images are removed by this study's own solution of Komsa and Pasquarello's model for layered dielectrics. A band edge is the bulk's in the same functional, lined up by the potential in its layer. Every functional's start, top and end were solved with a search for lower electronic states. This is one step at one site of one model, and another mechanism can be lower. The energies have no vibrations, tunnelling or temperature.", "known_errors": "Against 10 measured activation energies of H₂'s reaction with dangling bonds and of the H's loss, with zero-point terms, HSE06 was 0.35 eV off on average (16% of their size). That missed our marks, but beat predicting no change between like cases. The others' mean misses were: HISS 0.36 eV (17%), r²SCAN 0.39 eV (18%). At the Si and Ge of a channel, its barriers counted from H₂ in the gas were on average 0.33 eV too low (21%), and its energies to free an H atom 0.48 eV too high (18%). Some of the measured barriers count from H₂ dissolved in the oxide, which could move that first error by 0.1 eV (6%) either way. Those are all in Si, SiGe, SiC or SiO₂, and no other material's, passivant's or step's energy was checked. In 162 cases drawn at random, a wider search from another seed found a top over 0.1 eV lower in r²SCAN for 11, by up to 1.05 eV (65% of its barrier). In 124 cases, VASP's r²SCAN barrier on the same structures differed by 0.01 eV on average (0.9%).", "conventions": "The reaction energy is the end's less the start's. Each is this route's own local minimum, with the reactants or the products side by side, and their lowest form can lie well under it. Atoms keep their numbers in the clean stack, but for added ones and the site's own H, which follow those, and z runs across the layers. Each near atom is given in one periodic image, so a bond may cross the cell's edge. An IAO charge is an atom's charge in our DFT code's intrinsic atomic orbitals. This thin cell's gap is wider than the bulk's, so it can hold a carrier on atoms that it would leave in a thick layer.", "bonds_in_HSE06": {"broken": ["Hf2–H251", "Hf12–H251", "Hf24–H251"], "formed": ["O210–H251"]}, "barrier_eV": {"HSE06": 3.2, "HISS": 3.4, "r²SCAN": 3.26}, "reverse_barrier_eV": {"HSE06": 0.44, "HISS": 0.56, "r²SCAN": 0.36}, "reaction_energy_eV": {"HSE06": 2.76, "HISS": 2.84, "r²SCAN": 2.9}, "agreement_of_the_functionals": {"spread_of_the_barrier": "0.20 eV, or 6% of HSE06's barrier", "all_give_the_reaction_energy_one_sign": true}, "paths": {"HSE06": {"distance_along_it_angstrom": [0.0, 0.49, 1.02, 1.61, 2.14, 2.71, 3.24], "uncorrected_energy_eV": [0.0, 0.17, 0.69, 1.93, 3.2, 2.9, 2.75], "lengths_angstrom": {"Hf2–H251": [2.08, 2.02, 1.98, 2.01, 2.12, 2.47, 2.69], "Hf12–H251": [2.26, 2.38, 2.42, 2.34, 2.31, 2.53, 2.71], "Hf24–H251": [2.32, 2.08, 1.98, 2.13, 2.49, 2.82, 3.15], "O210–H251": [2.43, 2.32, 2.08, 1.66, 1.09, 0.97, 0.96]}}, "r²SCAN": {"distance_along_it_angstrom": [0.0, 0.49, 1.01, 1.59, 2.2, 2.71, 3.22], "uncorrected_energy_eV": [0.0, 0.16, 0.68, 1.84, 3.25, 3.02, 2.89], "lengths_angstrom": {"Hf2–H251": [2.08, 2.02, 1.98, 2.02, 2.16, 2.47, 2.69], "Hf12–H251": [2.27, 2.38, 2.43, 2.38, 2.35, 2.55, 2.71], "Hf24–H251": [2.31, 2.07, 1.96, 2.1, 2.52, 2.83, 3.14], "O210–H251": [2.43, 2.31, 2.09, 1.7, 1.08, 0.98, 0.97]}}}, "hydrogen's_vibrations_in_r²SCAN": {"moving_atoms_with_all_others_held": ["H251"], "harmonic_modes_per_cm": {"start": [737, 984, 1306], "top": ["810i", 1151, 1876], "end": [617, 784, 3612]}, "zero_point_energy_to_add_eV": {"barrier": {"H": 0.0, "D": 0.0}, "reverse_barrier": {"H": -0.123, "D": -0.087}, "reaction_energy": {"H": 0.123, "D": 0.087}}}, "rates": {"about": "Estimates as (kT/h) exp(−barrier/kT), with any zero-point term above, and with no entropy or tunnelling. They are for atoms that already lie as at that end, so the supply of a reactant isn't in them. A barrier under 0.15 eV has none, nor has a path with no top between its ends, or an end that is held or that lies over a dip. The isotope ratio is from the harmonic partition functions of the modes above. An error of 0.1 eV is a factor of 18 at 125 °C, and of 6 at 400 °C.", "forward at 125 °C": {"log10_per_second": {"HSE06": -27.6, "HISS": -30.1, "r²SCAN": -28.3}, "spread_in_decades": 2.5, "rate_over_that_with_D_for_every_moving_H": 1.1}, "forward at 400 °C": {"log10_per_second": {"HSE06": -10.8, "HISS": -12.3, "r²SCAN": -11.3}, "spread_in_decades": 1.5, "rate_over_that_with_D_for_every_moving_H": 1.3}, "reverse at 125 °C": {"log10_per_second": {"HSE06": 8.9, "HISS": 7.4, "r²SCAN": 9.9}, "spread_in_decades": 2.5, "rate_over_that_with_D_for_every_moving_H": 3.3}, "reverse at 400 °C": {"log10_per_second": {"HSE06": 10.8, "HISS": 9.9, "r²SCAN": 11.4}, "spread_in_decades": 1.5, "rate_over_that_with_D_for_every_moving_H": 2.3}}, "electrons_in_HSE06": {"gap of amorphous HfO₂, eV": 5.55, "start": {"iao_charges": {"H251": -0.35, "Hf2": 1.53, "Hf24": 1.57, "Hf12": 1.51, "O210": -0.75}, "localised orbitals over the valence edge of amorphous HfO₂": [{"eV": 5.32, "spin": "both", "filling": 0.0, "largest_shares": {"Hf2": 0.25, "H251": 0.11, "Hf24": 0.07, "Hf15": 0.06}}]}, "top": {"iao_charges": {"H251": 0.2, "Hf2": 1.39, "Hf24": 1.36, "Hf12": 1.43, "O210": -0.75}, "localised orbitals over the valence edge of amorphous HfO₂": [{"eV": 2.57, "spin": "both", "filling": 1.0, "largest_shares": {"H251": 0.27, "Hf2": 0.15, "Hf24": 0.14, "O210": 0.09}}, {"eV": 5.08, "spin": "both", "filling": 0.0, "largest_shares": {"Hf2": 0.25, "H251": 0.11, "Hf12": 0.1, "Hf24": 0.08}}]}, "end": {"iao_charges": {"H251": 0.38, "Hf2": 1.32, "Hf24": 1.36, "Hf12": 1.36, "O210": -0.7}, "localised orbitals over the valence edge of amorphous HfO₂": [{"eV": 2.93, "spin": "both", "filling": 1.0, "largest_shares": {"Hf2": 0.28, "Hf24": 0.17, "Hf12": 0.16, "O64": 0.05}}, {"eV": 5.22, "spin": "both", "filling": 0.0, "largest_shares": {"Hf2": 0.32, "Hf12": 0.11, "Hf24": 0.09}}]}}, "ends_in_HSE06": {"start": [{"atom": "H251", "bonds_angstrom": {"Hf2": 2.081, "Hf12": 2.257, "Hf24": 2.322}, "bond_angles_degrees": [97.4, 102.7, 122.7]}, {"atom": "Hf2", "bonds_angstrom": {"O210": 2.008, "O226": 2.012, "O221": 2.025, "O247": 2.074, "H251": 2.081, "O50": 2.416}}, {"atom": "Hf24", "bonds_angstrom": {"O94": 1.972, "O242": 2.013, "O64": 2.017, "O106": 2.073, "O238": 2.098, "H251": 2.322}}, {"atom": "Hf12", "bonds_angstrom": {"O53": 1.998, "O104": 2.063, "O64": 2.121, "O210": 2.138, "O93": 2.185, "H251": 2.257, "O54": 2.312}}, {"atom": "O210", "bonds_angstrom": {"Hf2": 2.008, "Hf12": 2.138, "Hf17": 2.208}, "bond_angles_degrees": [103.7, 108.8, 110.9]}], "end": [{"atom": "H251", "bonds_angstrom": {"O210": 0.962}}, {"atom": "Hf2", "bonds_angstrom": {"O226": 1.967, "O247": 2.024, "O221": 2.102, "O210": 2.196, "O50": 2.427}}, {"atom": "Hf24", "bonds_angstrom": {"O64": 2.033, "O242": 2.035, "O106": 2.057, "O94": 2.065, "O238": 2.092}}, {"atom": "Hf12", "bonds_angstrom": {"O53": 2.028, "O104": 2.038, "O64": 2.129, "O93": 2.2, "O54": 2.271, "O210": 2.321}}, {"atom": "O210", "bonds_angstrom": {"H251": 0.962, "Hf2": 2.196, "Hf17": 2.253, "Hf12": 2.321}, "bond_angles_degrees": [91.8, 103.3, 106.1, 110.4, 114.1, 124.9]}]}, "near_atoms_in_HSE06_angstrom": {"start": {"H251": [0.94, -0.68, -1.36], "O210": [-1.11, -0.15, -0.16], "Hf2": [-0.38, -2.0, -0.43], "O64": [1.01, 1.74, -0.88], "Hf12": [-0.59, 0.87, -1.96], "Hf24": [2.5, 0.57, -0.19], "O242": [2.0, -0.01, 1.68], "O247": [1.31, -2.58, 0.63], "O100": [-1.29, -0.9, 2.64], "O93": [-2.71, 1.23, -1.58], "Al172": [-1.26, 0.92, 2.93], "Hf17": [-3.31, -0.19, 0.03], "O50": [-2.6, -1.79, -1.35], "O196": [-0.59, 2.55, 2.33], "O81": [-2.7, 1.35, 1.86], "O221": [-1.61, -3.15, 0.69], "O117": [-1.11, 3.39, -0.08], "O104": [-1.12, -0.42, -3.49], "O238": [3.54, -1.21, 0.18], "O226": [-0.7, -3.19, -2.01], "O54": [1.03, 1.01, -3.61], "O106": [3.45, 0.07, -1.96], "O53": [-0.99, 2.7, -2.65], "Al123": [-2.1, -2.49, 2.32], "Al148": [-2.08, 3.12, 1.41], "Al131": [1.68, -4.34, 0.7], "Hf15": [-2.69, -3.87, -1.04]}, "top, those over 0.1 Å from the start": {"H251": [0.0, 0.0, 0.0], "Hf2": [-0.27, -2.05, -0.46], "O64": [1.03, 1.8, -0.97], "Hf24": [2.43, 0.5, -0.2]}, "end, those over 0.1 Å from the start": {"H251": [-0.59, 0.37, 0.63], "O210": [-1.14, -0.12, 0.01], "Hf2": [-0.2, -2.04, -0.51], "Hf12": [-0.57, 0.8, -2.04], "Hf24": [2.43, 0.5, -0.23], "O50": [-2.43, -1.71, -1.41], "O104": [-1.14, -0.39, -3.59], "O226": [-0.6, -3.25, -2.0], "Hf15": [-2.59, -3.85, -1.05]}}, "other_routes_in_r²SCAN": ["Its top lies 0.00 eV over the given one's."], "run_times": ["r²SCAN relaxation in our DFT code (250 atoms): 68 s on 16 vCPUs (AMD EPYC).", "r²SCAN single point with a search for lower states in our DFT code, 4 runs (250 atoms): 233 to 1,197 s each on 16 vCPUs (AMD EPYC, Intel Xeon 6975P-C).", "sketches of the reaction's routes from a model of springs: 5 s on 2 vCPUs (Intel Xeon).", "searches for saddles and their ends with a learned potential, and not DFT (250 atoms): 45 s on one shared H100.", "r²SCAN single point in our DFT code, 4 runs (250 atoms): 61 to 93 s each on 16 vCPUs (AMD EPYC, Intel Xeon).", "r²SCAN relaxation of a reaction's end in our DFT code, 6 runs (250 atoms): 97 to 336 s each on 16 vCPUs (AMD EPYC, Intel Xeon).", "r²SCAN elastic band in our DFT code, 2 runs (250 atoms): 871 to 3,382 s each on 16 vCPUs (AMD EPYC, Intel Xeon).", "HSE06 relaxation in our DFT code (250 atoms): 497 s on 16 vCPUs (AMD EPYC).", "HSE06 single point with a search for lower states in our DFT code (250 atoms): 50 s on one H200.", "HSE06 relaxation of a reaction's end in our DFT code, 2 runs (250 atoms): 762 to 794 s each on 16 vCPUs (AMD EPYC, Intel Xeon 6975P-C).", "HSE06 elastic band in our DFT code (250 atoms): 5,788 s on 32 vCPUs (AMD EPYC 9755).", "HSE06 single point with a search for lower states in our DFT code, 3 runs (250 atoms): 1,915 to 3,656 s each on 32 vCPUs (AMD EPYC, AMD EPYC 9755, Intel Xeon).", "HISS single point with a search for lower states in our DFT code, 3 runs (250 atoms): 2,452 to 3,538 s each on 32 vCPUs (AMD EPYC, AMD EPYC 9755, Intel Xeon).", "HISS single point with a search for lower states in our DFT code (250 atoms): 88 s on one H200.", "r²SCAN displacements of hydrogen in our DFT code, 3 runs (250 atoms): 169 to 495 s each on 16 vCPUs (AMD EPYC, AMD EPYC 9755)."]}